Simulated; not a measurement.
{"formula": "Ag2CdGeS4", "space_group": "Pmn2_1", "property": "point defect", "of": {"defect": "Sr on Ag's site"}, "method": {"name": "r²SCAN supercell at one k-point, searched from several starting structures in PBEsol, corrected for its size, and set against HSE06's band edges", "program": "VASP 6.6.1, with our DFT code for the band edges and the permittivity, and pydefect 0.10.1 for the correction", "known_error": "Twenty donors' levels were 0.15 eV from measured ones on average, but the seven deeper than 0.1 eV were 0.4 off and the worst 1.4; formation energies were 0.5 eV off for Schottky and Frenkel pairs, nearly all in halides, and a like calculation of neutral oxygen vacancies was 0.8 eV off."}, "notes": ["Charges from +1 to −1 were calculated, in a supercell of 48 atoms whose images lie 9.7 Å apart. There, at one mean-value k-point, away from Γ, VASP relaxed ten defect structures with PBEsol, and then, with r²SCAN, the best at each charge that the defect held. A relaxation stops, often at its first step in the second functional, once it is predicted to gain under 4 meV more in the first or 8 meV in the second, and that gain is counted. One that runs out of steps may have up to 50 meV left. The size correction (after Kumagai and Oba) uses a static permittivity of 8.6 to 9.6 by axis.", "A DX centre isn't ruled out, since the search has missed that deep state of charge −1 in other such donors. Only the nearest neighbours are listed, so longer bonds may be left out.", "The remaining notes are on the crystal's structure and ground state.", "r²SCAN puts Cu's and Ag's filled d levels too high, so such a compound's gap is typically 0.6 to 1.1 eV too narrow, and can close."], "caution": "Some of these results are doubtful; see the notes after them.", "structure": {"cell": {"a": 7.79, "b": 7.096, "c": 6.656}, "sites": [["Ag", "4b", 0.242, 0.1725, 0], ["Cd", "2a", 0, 0.3583, 0.4812], ["Ge", "2a", 0, 0.6734, 0.9847], ["S", "2a", 0, 0.3809, 0.8657], ["S", "2a", 0, 0.68, 0.319], ["S", "4b", 0.2317, 0.8308, 0.8778]], "relaxed_in": "r²SCAN", "starting_structure": "a calculated one from the Materials Project"}, "values": {"host_band_gap_eV": 1.76, "stable_charges": [1, 0], "further_charges_may_be_stable": true, "transition_levels": [{"charges": "+1/0", "above_valence_band_eV": 1.73, "below_conduction_band_eV": 0.03, "kind": "shallow donor"}], "formation_energy_with_fermi_level_at_valence_band_top_eV": {"+1": 0.25, "0": 1.98, "-1": 3.87}, "formation_energy_with_fermi_level_in_mid_gap_eV": 1.13, "growth_for_these_energies": {"favours_the_defect": "most", "chemical_potentials_from_elements_at_0_K_eV": {"Sr": -4.62, "Ag": 0.0}, "in_equilibrium_with": ["elemental Ag", "solid SrCdGeS₄ from our own calculations"]}}, "ground_state": {"method": "r²SCAN", "program": "our DFT code", "energy_above_hull_meV_per_atom": 0, "magnetic_order": "none"}, "notes_on_the_results": {"notes": ["Aligned by the mean electrostatic potential, HSE06's valence-band top lies 0.47 eV below r²SCAN's, and its conduction-band bottom 0.22 eV above r²SCAN's, whose gap is 1.07 eV with the supercell's settings. Unless it is said below, a deep level stays put while those edges move, so its depth changes by that edge's shift.", "The level (+1/0) is shallow: no deeper state of its electron was found by a search that began in PBEsol, and a hydrogen-like model with a calculated band mass of 0.18 free-electron masses binds it by roughly 0.029 eV. No negative state was found to be stable in the gap (though the crossing (+1/−1) lies only 0.05 eV inside the conduction band).", "At a charge of +1, it has 4 S at 2.77 to 2.85 Å, where Ag had 4 S at 2.52 to 2.57 Å, and lies 0.3 Å off the site.", "At a charge of −1 it or the atoms near it can rearrange, but the best such structure that was found misses being stable by 0.14 eV where it comes nearest: it has 5 S at 2.85 to 2.92 Å, where Ag had 4 S at 2.52 to 2.57 Å, and lies 0.8 Å off the site, and one S atom has moved 1.1 Å towards the defect's site.", "Another form of this crystal is 3 meV per atom lower, so this one may be unstable to a distortion that this supercell can't hold."]}, "run_times": {"this_property": ["Our DFT code, r²SCAN single point (16 atoms, 36 k-points): 12 s on 4 vCPUs (AMD EPYC).", "Our DFT code, HSE06 single point (16 atoms, 54 k-points): 1.9 min on 16 vCPUs (AMD EPYC).", "Our DFT code, r²SCAN single point with band energies (16 atoms, 54 k-points, bands at 4 k-points): 22 s on 4 vCPUs (AMD EPYC).", "Our DFT code, r²SCAN DFPT Γ-point phonons, permittivity and Born charges with their ground state (16 atoms, 72 k-points, 294-point k-mesh for the density and further k-points of its own for the field's response): 6.5 min on 16 vCPUs (Intel Xeon).", "pydefect, finite-size charge corrections, 12 runs: 2 to 3 s each on 4 vCPUs, summing to 25 s.", "Its runs, timed or not, include those on the perfect crystal, and any on an element, but not those behind its hull of competing phases."]}}